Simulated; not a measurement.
{"formula": "Sc2Ti2Sn2N", "space_group": "I4/mmm", "property": "altermagnetism and spin splitting", "method": {"name": "r²SCAN", "program": "dft", "known_error": "Its classing of a given order agreed with a second analysis for all 137 antiferromagnets in our tests, so it is as sure as the calculated order and structure."}, "notes": ["In the calculated order, spins are opposed in half of the Ti–Ti pairs at 4.18 Å and in all at 5.91 Å. The real crystal's pattern can be another.", "The values leave out spin–orbit coupling."], "caution": "The crystal's structure or ground state is in some doubt; see the notes after the results.", "structure": {"cell": {"a": 4.178, "c": 14.817}, "sites": [["Sc", "4e", 0, 0, 0.154], ["Ti", "4c", 0, 0.5, 0], ["Sn", "4e", 0, 0, 0.3584], ["N", "2a", 0, 0, 0]], "relaxed_in": "r²SCAN", "starting_structure": "a calculated one from the Alexandria database"}, "values": {"is_altermagnet": false, "largest_spin_moment_within_a_sphere_μB": 0.38}, "ground_state": {"method": "r²SCAN", "program": "dft", "energy_above_hull_meV_per_atom": 0, "magnetic_order": "antiferromagnetic"}, "notes_on_the_results": {"notes": ["It isn't an altermagnet, since a translation takes one spin's atoms to the other's, which makes the two spins' bands the same at every k-point. None of the orders that were searched is one.", "The remaining notes are on the crystal's structure and ground state.", "Only some starts reach its moments, and DFT often gives such a metal moments that the real one lacks, so this one's may not be real."]}}